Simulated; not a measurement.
{"formula": "HfSiS", "space_group": "P4/nmm", "property": "phonon spectrum", "method": {"name": "harmonic phonons by finite displacements in r²SCAN", "program": "The DFT code for the forces and phonopy 4.13 for the interpolation, with our own scripts for the force constants and sums", "known_error": "In our tests on crystals that r²SCAN makes metals without moments, the entropy at 298 K was typically 2% from the measured one and at worst 13% too low (13 crystals), the highest optical frequency at Γ, without any longitudinal shift, typically 4% and at worst 14% (14), and the zone's boundary wasn't tested."}, "notes": ["The force constants are from frozen waves at 12 distinct wavevectors, on a superlattice that is at least 14 Å across.", "The electrons are smeared by 0.15 eV, which weakens any anomaly that comes from the Fermi surface.", "The sums over the modes are given whether or not the crystal survives to each temperature, and leave out anharmonicity, thermal expansion and the electrons' part.", "The k-points can move a metal's low modes far: in our tests a denser mesh raised one by half in one metal, and made a large imaginary one real in another.", "An instability that the Fermi surface causes between the calculated wavevectors could be missed, as could a weak one to a uniform strain.", "The Debye temperature is that of a Debye spectrum with the same mean frequency, and can lie far from the usual one, which rests on the sound waves.", "The dispersion's lines are in the reciprocal axes of the conventional cell, and run from Γ up to the wave that doubles the primitive cell. A point with * is interpolated, which is least sure for the lowest branches, and can make a real mode imaginary.", "The values leave out spin–orbit coupling."], "caution": "Some of these results are doubtful; see the notes after them.", "values": {"has_imaginary_modes": false, "highest_frequency_cm-1": 417, "optical_frequencies_at_gamma_cm-1": [102, 102, 154, 201, 201, 253, 253, 262, 305, 314, 314, 329, 341, 359, 359], "frequencies_at_zone_boundary_cm-1": {"Z": [62, 62, 78, 78, 83, 124, 205, 205, 247, 247, 273, 299, 315, 315, 328, 344, 360, 360], "R": [118, 118, 124, 124, 160, 160, 238, 238, 277, 277, 323, 323, 331, 331, 339, 339, 370, 370], "X": [124, 124, 128, 128, 151, 151, 245, 245, 277, 277, 315, 315, 322, 322, 351, 351, 369, 369], "M": [124, 124, 139, 139, 140, 140, 219, 219, 276, 276, 277, 277, 322, 322, 347, 347, 416, 416], "A": [129, 129, 134, 134, 140, 140, 219, 219, 274, 274, 283, 283, 319, 319, 348, 348, 417, 417]}, "dispersion_cm-1": {"(ζ, 0, 0)": {"ζ = 0": [0, 0, 0, 102, 102, 154, 201, 201, 253, 253, 262, 305, 314, 314, 329, 341, 359, 359], "ζ = 1/8*": [41, 47, 66, 108, 112, 148, 214, 224, 256, 257, 262, 304, 311, 315, 328, 342, 366, 370], "ζ = 1/4": [79, 84, 114, 118, 131, 142, 244, 248, 261, 266, 276, 302, 308, 314, 331, 348, 374, 389], "ζ = 3/8*": [110, 110, 125, 132, 145, 146, 242, 257, 268, 281, 290, 312, 314, 326, 344, 354, 359, 391], "ζ = 1/2": [124, 124, 128, 128, 151, 151, 245, 245, 277, 277, 315, 315, 322, 322, 351, 351, 369, 369]}, "(ζ, ζ, 0)": {"ζ = 0": [0, 0, 0, 102, 102, 154, 201, 201, 253, 253, 262, 305, 314, 314, 329, 341, 359, 359], "ζ = 1/8*": [55, 58, 93, 115, 117, 146, 208, 254, 254, 257, 269, 306, 309, 319, 327, 342, 369, 375], "ζ = 1/4": [95, 104, 126, 135, 137, 145, 218, 246, 263, 267, 301, 322, 326, 327, 339, 345, 345, 386], "ζ = 3/8*": [117, 130, 132, 133, 139, 143, 223, 260, 260, 270, 272, 289, 324, 335, 339, 341, 401, 401], "ζ = 1/2": [124, 124, 139, 139, 140, 140, 219, 219, 276, 276, 277, 277, 322, 322, 347, 347, 416, 416]}, "(0, 0, ζ)": {"ζ = 0": [0, 0, 0, 102, 102, 154, 201, 201, 253, 253, 262, 305, 314, 314, 329, 341, 359, 359], "ζ = 1/8*": [18, 18, 27, 100, 100, 151, 201, 201, 252, 252, 264, 304, 314, 314, 329, 341, 359, 359], "ζ = 1/4*": [36, 36, 52, 94, 94, 142, 203, 203, 250, 250, 267, 302, 315, 315, 328, 342, 360, 360], "ζ = 3/8*": [52, 52, 73, 85, 85, 131, 204, 204, 248, 248, 271, 300, 315, 315, 328, 343, 360, 360], "ζ = 1/2": [62, 62, 78, 78, 83, 124, 205, 205, 247, 247, 273, 299, 315, 315, 328, 344, 360, 360]}}, "density_of_states": {"bin_width_cm-1": 25, "percent_of_modes": [0, 0, 1, 3, 12, 14, 2, 0, 2, 6, 13, 6, 13, 14, 5, 5, 1]}, "mean_frequency_cm-1": 246, "mean_frequency_by_element_cm-1": {"Hf": 134, "Si": 320, "S": 284}, "debye_temperature_of_the_mean_frequency_K": 471, "widest_gap_cm-1": 41, "branch_groups": [{"branches": 6, "range_cm-1": [0, 160], "kinetic_energy_percent": {"Hf": 93}}, {"branches": 12, "range_cm-1": [201, 417], "kinetic_energy_percent": {"Si": 49, "S": 48}}], "zero_point_energy_meV_per_atom": 45.7, "vibrational_free_energy_meV_per_atom": {"50 K": 45, "100 K": 44, "200 K": 32, "298 K": 10, "600 K": -95, "1000 K": -293}, "vibrational_entropy_J_per_K_mol_atoms": {"50 K": 1.4, "100 K": 6.1, "200 K": 16.6, "298 K": 24.8, "600 K": 41.1, "1000 K": 53.5}, "isochoric_heat_capacity_J_per_K_mol_atoms": {"50 K": 3.6, "100 K": 10.7, "200 K": 19.0, "298 K": 21.9, "600 K": 24.1, "1000 K": 24.6}, "isochoric_specific_heat_at_298_K_J_per_g_K": 0.276, "mean_on_site_force_constant_N_per_m": {"Hf": 210, "Si": 176, "S": 157}, "rms_displacement_along_one_axis_at_298_K_Å": {"Hf": 0.056, "Si": 0.064, "S": 0.065}, "rms_displacement_along_one_axis_at_0_K_Å": {"Hf": 0.028, "Si": 0.045, "S": 0.044}, "rms_displacement_by_axis_at_298_K_Å": {"Hf": {"c": 0.057, "perpendicular to c": 0.056}, "Si": {"c": 0.065, "perpendicular to c": 0.063}, "S": {"c": 0.067, "perpendicular to c": 0.063}}}, "structure": {"origin_choice": 2, "cell": {"a": 3.528, "c": 8.019}, "sites": [["Hf", "2c", 0.25, 0.25, 0.2679], ["Si", "2a", 0.75, 0.25, 0], ["S", "2c", 0.25, 0.25, 0.6211]], "relaxed_in": "r²SCAN", "starting_structure": "a measured one from the Crystallography Open Database"}, "ground_state": {"method": "r²SCAN", "program": "dft", "energy_above_hull_meV_per_atom": 0, "magnetic_order": "none"}, "notes_on_the_results": {"notes": ["The zone's boundary is listed only where a wave doubles the cell. The softest mode there has 80% of its kinetic energy on Hf and 15% on Si, and moves the atoms mostly perpendicular to c. Si moves furthest.", "It's calculated as a metal, without LO–TO splitting, so if the real crystal has a gap, the top of each band of modes may be too low."]}, "run_times": {"this_property": ["r²SCAN single point (6 atoms, 1,024 k-points): 14 s on 4 vCPUs (AMD EPYC).", "r²SCAN single point, 37 runs: from 16 s (6 atoms, 1,024 k-points) to 1.9 min (24 atoms, 256 k-points) on 16 vCPUs, summing to 32 min.", "phonopy, phonon spectrum and thermal properties from given force constants (6 atoms): 1 s on 4 vCPUs (Intel Xeon).", "phonopy, phonon density of states from given force constants (6 atoms): 1 s on 4 vCPUs (Intel Xeon).", "phonopy, phonon dispersion from given force constants (6 atoms): 1 s on 4 vCPUs (Intel Xeon).", "Together these used 8.7 vCPU-hours."]}}